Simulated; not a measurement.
{"material": "amorphous In₅₆Ga₂₄Zn₂₀ oxide", "nominal_atomic_percent": {"Ga": 10.0, "In": 23.33, "O": 58.33, "Zn": 8.33}, "how_its_cells_were_made": "The learned potential PET-MAD-S 1.6 cooled 6 melts of about 100 atoms (starting temperature 3100 to 3700 K) at 73 to 240 K/ps, with its pressure corrected to DFT's, to 45% of their starting temperature, and then to 300 K in a few ps. VASP, in r²SCAN+rVV10 without spin, then relaxed each glass's atoms and volume at 0 K. Springs kept the hot anions from pairing. So fast a quench leaves more disorder than a real glass has, and the composition may really crystallise or unmix.", "cell": "Number 4 of 6. One cell's values scatter about the glass's.", "atoms_in_the_cell": {"Ga": 10, "In": 24, "O": 59, "Zn": 8}, "structure": {"method": "A learned potential's quench, last relaxed in r²SCAN+rVV10 by our DFT code.", "cubic_cell_side_angstrom": 10.755, "positions_angstrom": {"Ga": [[0.32, 4.16, 1.98], [5.97, 2.21, 3.1], [5.92, 0.48, 8.31], [6.41, 0.92, 0.35], [3.21, 7.82, 2.49], [1.49, 1.98, 0.35], [8.55, 8.87, 1.13], [4.33, 3.98, 0.57], [3.4, 6.2, 5.4], [6.05, 10.08, 2.97]], "In": [[10.25, 3.6, 9.32], [8.91, 1.54, 2.02], [3.71, 0.11, 5.53], [0.4, 1.7, 5.21], [5.67, 6.84, 0.51], [8.2, 6.03, 6.66], [7.13, 3.58, 9.1], [1.05, 10.53, 2.69], [4.87, 5.7, 8.3], [6.17, 8.57, 5.89], [2.95, 2.87, 3.7], [0.66, 6.24, 7.84], [1.97, 6.06, 10.65], [9.11, 9.21, 7.45], [8.37, 6.95, 3.47], [3.85, 10.08, 0.36], [0.88, 8.41, 5.32], [8.37, 1.19, 6.72], [3.58, 8.42, 8.03], [1.31, 0.07, 7.93], [5.5, 5.33, 3.59], [0.79, 9.04, 10.48], [5.44, 3.27, 6.06], [2.6, 2.94, 8.33]], "O": [[8.79, 2.27, 8.61], [2.7, 6.49, 8.67], [6.78, 5.87, 2.07], [10.35, 9.47, 1.36], [5.65, 4.78, 10.2], [1.94, 7.81, 1.1], [4.08, 4.53, 4.98], [5.17, 0.48, 1.74], [2.67, 1.35, 6.93], [2.29, 9.36, 6.54], [3.14, 2.89, 10.48], [10.25, 1.84, 0.42], [0.65, 4.47, 0.17], [0.22, 7.11, 9.83], [5.99, 1.92, 9.6], [9.31, 5.55, 4.89], [6.35, 1.66, 6.91], [1.34, 3.48, 4.85], [1.11, 1.75, 9.24], [2.55, 9.62, 9.41], [7.42, 7.83, 7.49], [7.64, 7.85, 10.59], [9.33, 2.6, 5.64], [1.52, 2.73, 2.11], [4.97, 9.94, 7.23], [2.03, 0.19, 0.9], [4.63, 3.49, 2.36], [0.89, 5.67, 2.86], [1.64, 6.42, 5.77], [2.11, 0.8, 4.2], [3.96, 6.77, 3.73], [4.26, 3.85, 7.69], [7.72, 10.52, 8.45], [7.02, 2.5, 1.43], [1.94, 8.79, 3.5], [9.3, 7.01, 1.58], [4.52, 7.08, 6.6], [7.53, 8.93, 2.74], [8.52, 4.5, 10.41], [7.93, 9.94, 5.78], [8.06, 0.01, 0.61], [4.67, 8.52, 1.55], [5.04, 9.58, 4.41], [1.01, 4.2, 8.01], [7.22, 0.8, 3.44], [9.41, 5.51, 8.25], [10.37, 9.99, 9.05], [3.77, 5.75, 0.94], [4.65, 1.84, 4.52], [10.11, 0.65, 3.52], [10.0, 8.35, 3.99], [6.84, 6.75, 4.89], [6.69, 3.65, 4.24], [10.37, 7.75, 6.84], [5.13, 7.53, 9.33], [10.45, 0.16, 6.51], [6.67, 4.71, 7.34], [9.35, 3.66, 2.54], [5.55, 10.24, 9.96]], "Zn": [[7.81, 4.34, 1.4], [0.28, 7.49, 2.36], [9.14, 6.39, 10.24], [9.25, 0.69, 9.82], [8.83, 10.01, 4.09], [6.72, 8.74, 9.14], [8.62, 3.78, 4.38], [0.48, 5.17, 4.72]]}}, "density": {"method": "The volume that VASP's r²SCAN+rVV10 gave after the learned potential's quench.", "known_error": "It was 4% from the measured density (root mean square) in 45 oxide glasses and dense films.", "g_per_cm3": 6.57}, "thermal_conductivity": {"method": "Calculated by the harmonic theory of Allen and Feldman, in r²SCAN+rVV10 without spin, by our plane-wave PAW DFT code. That relaxed the cell's atoms again at its volume, to 0.003 eV/Å, and found its force constants by perturbation theory, at 500 eV and Γ. They were interpolated to 4×4×4 wavevectors, with the long-ranged forces of the Born charges. A mode's diffusivity sums its couplings to the others by the heat flux, and we gave that sum's delta function a Gaussian's standard deviation of 1 meV, which is four spacings of the lower half of the modes. The modes have Bose–Einstein statistics, and the structure is frozen at every temperature. Anharmonicity, the long free paths of sound waves, any electrons' heat and a film's interfaces are left out.", "known_error": "It usually reads low, and it failed its check on films. For about 55 bulk oxide glasses at room temperature, it gave a median 0.8 of the measured value, and 0.65 to 1.1 for eight in ten. About a quarter of those were measured as diffusivities, which we multiplied by our own heat capacities. For 19 oxide and nitride films the median was 0.8 too, but that range was 0.5 to 1.6, and it predicted the changes between one laboratory's films no better than assuming none. In–Zn and In–Ga–Zn oxides read 0.45 to 0.75, and no oxide of Hf or Zr could be checked. Other temperatures are nearly unchecked, and the cold values can be much lower still, as Si₃N₄'s was at 100 K.", "cautions": ["Some of these results are doubtful; see the notes after them."], "at_300_k_w_per_m_k": 0.837, "along_x_y_and_z_at_300_k_w_per_m_k": [0.85, 0.782, 0.879], "by_temperature_w_per_m_k": {"100 K": 0.466, "150 K": 0.615, "200 K": 0.718, "250 K": 0.789, "300 K": 0.837, "400 K": 0.895, "500 K": 0.926, "600 K": 0.945}, "notes_on_the_results": {"cautions": ["In this cell, the Bragg reflections are near or over our limit for a glass, so there may be some crystalline order."]}}, "dielectric_response": {"method": "Perturbation theory in r²SCAN+rVV10 by our DFT code, on a shifted 2×2×2 mesh, with the ions' part from the harmonic modes at Γ. One soft mode can dominate that part in a cell.", "known_error": "These weren't themselves checked against measurements. In 356 oxide cells both constants were a median 2% above those of a method in VASP, whose static constant erred by about 25% against measured oxides. That one was 1.6 to 1.8 times too high for five of nine films with much La or Zr, and only 0.4 to 0.6 of the four highest measured constants, those of Nb₂O₅, SrTa₂O₆, LaLuO₃ and a bismuth borate.", "electronic_dielectric_constant": 4.32, "static_dielectric_constant": 15.2, "mean_born_charges_e": {"Ga": 3.01, "In": 3.26, "O": -2.13, "Zn": 2.19}}, "notes_on_the_results": {"remarks": ["2 of the 6 melts showed Bragg peaks at first, and ended amorphous only when cooled again, faster."]}, "run_times": ["r²SCAN+rVV10 relaxation, perturbation theory with a field and Allen–Feldman sums in our DFT code (101 atoms): 621 s on 16 vCPUs (AMD EPYC)."]}